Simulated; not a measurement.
{"formula": "Rb2SnTe5", "space_group": "I4/mcm", "property": "surface energy and band edges", "of": {"face": "(1 0 0)", "termination": "2 Te, with Rb2SnTe at 1.53 Å beneath it as cut"}, "method": {"name": "r²SCAN+rVV10 on a slab, with HSE06 for the band edges that are marked so", "program": "dft", "known_error": "In our tests on ten faces, ionisation energies were on average 0.4 eV off in HSE06 and 0.8 in r²SCAN, and up to 1.1 and 1.7 too low (MgO), and seven faces' affinities 0.3 and 0.4 eV off on average, and up to 0.9 and 1.2; the surface energy is untested."}, "notes": ["The cut breaks 14.9 Rb–Te (3.65 to 4.34 Å) bonds per nm², for the two new faces together.", "The slab is bare and stoichiometric. A learned potential (PET-OMat) chose its cut and starting positions, from which r²SCAN+rVV10 relaxed it, with its middle held. A reconstruction may have been missed.", "The values leave out spin–orbit coupling.", "The remaining notes are on the crystal's structure and ground state.", "Without spin–orbit coupling, a narrow gap in r²SCAN+rVV10 of a compound of Sb, Te, Hg or Tl can be too wide as well as too narrow."], "structure": {"cell": {"a": 8.676, "c": 15.517}, "sites": [["Rb", "4a", 0, 0, 0.25], ["Rb", "4c", 0, 0, 0], ["Sn", "4b", 0, 0.5, 0.25], ["Te", "4d", 0, 0.5, 0], ["Te", "16l", 0.1769, 0.6769, 0.1369]], "relaxed_in": "r²SCAN+rVV10", "starting_structure": "a calculated one from the Materials Project", "slab": {"atoms": 80, "thickness_A": 21.7, "surface_cell": {"a": 8.68, "b": 15.52, "gamma": 90.0}}}, "values": {"surface_energy_J_per_m2": 0.28, "ionisation_energy_eV": 5.0, "electron_affinity_eV": 4.19, "ionisation_energy_hse06_eV": 5.11, "electron_affinity_hse06_eV": 4.02, "gap_at_face_eV": 0.81, "tensile_surface_stress_averaged_over_directions_N_per_m": 0.2, "outer_atoms_move_out_from_slab_middle_A": {"Te": 0.06}}, "ground_state": {"method": "r²SCAN+rVV10", "program": "dft", "energy_above_hull_meV_per_atom": 0, "magnetic_order": "none"}, "notes_on_the_results": {"notes": ["The remaining notes are on the crystal's structure and ground state.", "The crystal's relaxation began in space group I4cm with 16 atoms in the primitive cell, and ended within 0.03 Å of the higher symmetry of space group I4/mcm."]}, "run_times": {"this_property": ["The learned potential PET-OMat, first guess at the structure, which DFT may not use (16 atoms): 11 s on 4 vCPUs (Intel Xeon).", "The learned potential PET-OMat, screening and relaxations of candidate slabs, 3 runs (at most 128 atoms): from 51 s (1 face) to 9.7 min (12 faces) on 16 vCPUs, summing to 12 min.", "r²SCAN+rVV10 relaxation in a fixed cell, 11 runs (cell with vacuum): from 51 s (32 atoms, 9 k-points, 6 steps) to 6.4 min (64 atoms, 6 k-points, 17 steps) on 16 vCPUs (AMD EPYC), summing to 28 min.", "r²SCAN+rVV10 single point, 22 runs: from 15 s (32 atoms, 4 k-points, cell with vacuum) to 5.6 min (48 atoms, 42 k-points, cell with vacuum) on 16 vCPUs, summing to 30 min.", "r²SCAN+rVV10 single point, 3 runs (16 atoms): from 28 s (64 k-points) to 52 s (60 k-points) on 4 vCPUs, summing to 1.9 min.", "r²SCAN+rVV10 single point with band energies, 5 runs (cell with vacuum): from 1.9 min (48 atoms, 9 k-points, bands at 14 k-points) to 8.9 min (96 atoms, 8 k-points, bands at 17 k-points) on 16 vCPUs, summing to 22 min.", "r²SCAN+rVV10 single point with band energies, 2 runs (16 atoms, bands at 1 k-point): 17 s (3×3×3 k-mesh) and 18 s (32 k-points) on 4 vCPUs (AMD EPYC).", "HSE06 single point with band energies (16 atoms, 3×3×3 k-mesh, bands at 5 k-points): 49 s on 16 vCPUs (AMD EPYC).", "HSE06 single point, 5 runs (cell with vacuum): from 94 s (32 atoms, 4 k-points) to 4.4 min (48 atoms, 4 k-points) on 16 vCPUs (AMD EPYC), summing to 14 min.", "Together these used 29 vCPU-hours.", "These runs were for 6 cuts of its faces together."]}}